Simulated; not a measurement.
{"formula": "CaNi4SbP2", "space_group": "P4/mmm", "property": "optical response and colour of a metal", "method": {"name": "r²SCAN", "program": "dft", "known_error": "In our tests on 21 metals, its reflectance near 633 nm missed the measured one by 4 percentage points in the median, but by 19 to 28 in copper, TiN and AuAl₂, and in an earlier test by 38 in VN."}, "notes": ["The spectrum is that of independent particles, without local fields or spin–orbit coupling. The free electrons' damping isn't calculated, but taken as 0.1 eV. The transitions between bands are smeared by 0.1 eV, and their lifetimes, which would smooth peaks and dips, are left out.", "A reflectance is a flat surface's at normal incidence, and the colour is that of its mirror reflection in daylight. They and ε are means over polarisations. The film is free-standing and has that mean ε, and the sunlight is AM1.5G. The sphere is far smaller than the wavelength, and a value for a range is a mean over photon energy.", "The lowest plasmon is taken as the first energy at which ε₁ rises through zero with an ε₂ under 2, or under 5 if that zero is sharp. The strongest peak of energy loss can lie far higher. Over 8 eV ε₁ often grazes zero, so the plasmon can be many eV wide, and another zero could have counted. Its energy hasn't been tested against measurement."], "structure": {"cell": {"a": 3.926, "c": 7.708}, "sites": [["Ca", "1a", 0, 0, 0], ["Ni", "4i", 0, 0.5, 0.2911], ["Sb", "1b", 0, 0, 0.5], ["P", "2h", 0.5, 0.5, 0.1538]], "relaxed_in": "r²SCAN", "starting_structure": "a calculated one from the Alexandria database"}, "values": {"unscreened_plasma_energy_of_free_electrons_eV": 4.54, "least_unscreened_plasma_energy_over_polarisations_eV": 4.49, "polarisation_of_plasmon_and_onset": "none, as they are those of the mean ε", "lowest_plasmon_eV": 17.5, "interband_onset_eV": null, "reflectance_percent": {"450 nm": 37, "550 nm": 44, "633 nm": 46, "650 nm": 45}, "permittivity_at_633_nm": {"ε1": 0.01, "ε2": 12}, "interband_ε2": {"0.5 eV": 54, "0.75 eV": 28, "1 eV": 20, "1.25 eV": 16, "1.5 eV": 11, "2 eV": 12, "3 eV": 9.6, "5 eV": 7.3}, "colour_CIELAB": {"L*": 72, "a*": -1, "b*": 7, "C*": 7}, "sunlight_absorbed_by_an_opaque_piece_percent": 45, "daylight_through_a_10_nm_film_percent": 38, "width_of_hyperbolic_range_eV": 0.0, "absorption_of_a_small_sphere_in_water_um2_per_um3": {"400 to 700 nm": 21, "700 to 1350 nm": 9.1}, "mean_interband_ε2_from_800_to_2500_nm": 23}, "ground_state": {"method": "r²SCAN", "program": "dft", "energy_above_hull_meV_per_atom": 121, "magnetic_order": "none"}, "notes_on_the_results": {"notes": ["The free electrons' plasma energy is 4.54 eV (4.6 across c and 4.5 along c). The mean ε₁ first rises through zero at 1.85 eV, but with an ε₂ of 12 that is too damped to count as a plasmon. The lowest zero that is sharp, or has little loss, is the plasmon at 17.50 eV.", "The mean ε₂ of the transitions between bands is already over 1 at 0.3 eV, the lowest energy that is looked at, so no onset is given. A clear window, in which it stays under 1 just above the plasmon, is looked for only where the plasmon lies under 5 eV.", "At 633 nm, by axis, ε is 0.90 + 12i across c and −1.8 + 13i along c. Depending on the polarisation, it reflects 44% across c and 50% along c, a contrast of 5 points by the unrounded values.", "The absorption of a small sphere of it in water has no strong, clear peak between 0.5 and 5 eV, but rises to 57 μm² per μm³ by 5 eV. The sphere's plasmon needs ε₁ near −3.5 and a small ε₂.", "From 1.73 eV to 2.75 eV, ε₁ is negative for one polarisation and positive for another, and that is the widest of several such stretches. But to count as hyperbolic it has to be larger in size than ε₂ in both, and no such range is 0.05 eV wide. Within that stretch it comes nearest at 2.58 eV, where ε is 2.1 + 9.4i across c and −1.9 + 8.5i along c."]}, "run_times": {"this_property": ["r²SCAN single point with independent-particle optics (8 atoms, 486 k-points, 118 bands, k·p interpolation between the k-points): 1.8 min on 4 vCPUs (Intel Xeon)."]}}